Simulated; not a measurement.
{"formula": "Cs2SnI6", "space_group": "Fm-3m", "property": "Bader charges", "method": {"name": "r²SCAN+rVV10, with Bader's analysis of the density", "program": "our DFT code", "known_error": "In our tests on over 100 crystals, our DFT code's and VASP's mean charges of an element differed by 0.01 e in the median, and by about 0.3 e at most, in perchlorates, where our DFT code's match a calculation with all the electrons."}, "notes": ["A Bader charge is not an oxidation state: in a salt it's usually smaller, and in an alloy it also counts how the atoms share the space.", "Our own script averages the atoms' charges, and gives any maximum of the density on a bond between two like atoms of a non-metal or metalloid to those atoms.", "The values leave out spin–orbit coupling."], "caution": "The crystal's structure or ground state is in some doubt; see the notes after the results.", "structure": {"cell": {"a": 11.613}, "sites": [["Cs", "8c", 0.25, 0.25, 0.25], ["Sn", "4a", 0, 0, 0], ["I", "24e", 0.2474, 0, 0]], "relaxed_in": "r²SCAN+rVV10", "starting_structure": "a measured one from the Crystallography Open Database"}, "values": {"mean_charges_e": {"Cs": 0.84, "Sn": 1.33, "I": -0.5}, "mean_basin_volumes_Å3": {"Cs": 40.2, "Sn": 17.8, "I": 48.9}}, "ground_state": {"method": "r²SCAN+rVV10", "program": "our DFT code", "energy_above_hull_meV_per_atom": 0, "magnetic_order": "none"}, "notes_on_the_results": {"notes": ["The remaining notes are on the crystal's structure and ground state.", "In r²SCAN+rVV10, a gap as narrow as this crystal's is often half the real one, or less."]}, "run_times": {"this_property": ["Our DFT code, r²SCAN+rVV10 single point with Bader charges (9 atoms, 5×5×5 k-mesh): 23 s on 4 vCPUs (AMD EPYC)."]}}